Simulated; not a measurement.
{"material": "LuPtGe", "space_group": "Pnma (62)", "method": "Plane-wave PAW DFT in our DFT code, on a perfect, fully ordered crystal, which may really be disordered, or stable only at another pressure or temperature. The main method, r²SCAN, relaxed it at 0 K within its space group, and searched its primitive cell for a lower electronic or magnetic state. Its Fermi surface is in r²SCAN, PBEsol, LAK (the meta-GGA of Lebeda, Aschebrock and Kümmel), HSE06 and r²SCAN with spin–orbit coupling, all from that structure and any moments, with no further search. Spin–orbit coupling is left out unless it's named. The interpolated bands were cut into sheets at a row of energies, for a thermal mean at 295 K, and Chambers's formula was summed over the electrons' semiclassical orbits on them, without magnetic breakdown. Except in any section on phonons, the scattering isn't calculated. Every state is assumed to have either the same mean free path λ or the same relaxation time, whose size then cancels from the weak-field Hall coefficient. In r²SCAN, PBEsol, LAK and r²SCAN with spin–orbit coupling the sheets are the program's coarser ones, since the run with the usual ones failed. The Hall tensors for assumed scattering in r²SCAN, PBEsol, LAK and r²SCAN with spin–orbit coupling, at 295 K, and any bands' parts of them, come instead from further runs, in which our own code summed the weak-field limit of Chambers's formula over the sheets' triangles, with no orbits. Those sheets were cut at the usual accuracy, though in r²SCAN, PBEsol, LAK and r²SCAN with spin–orbit coupling without the program's optional refinement.", "definitions": "The Hall tensor R is that of E = (R B) × J, and is negative for electrons. Its mean is a third of its trace. The Hall density is 1/|eR|, from that mean, and counts the carriers only for a single round pocket. ρλ is the resistivity times an equal path, and its mean is that of the mean conductivity. The Hall mobility is the size of the mean R over the mean resistivity, so in an anisotropic metal it mixes directions. It's left out where the anisotropy is extreme, or puts it above the mobility for every choice of axes. The ballistic conductance is per area of the named plane. x lies along a, y in the plane of a and b, and z at right angles to both.", "tests": "Our tests, as shares of a Hall tensor's largest component (or of 0.5e-10 m³/C, if that is more), for assumed scattering: in the main method, finer meshes and sheets moved about 4,000 metals' tensors at 0 K by a median 0.3%, about one in 100 by over 10%, and the worst by 56%. Our own sum over the triangles stands in for the orbits where the usual sheets failed, where ρλ differs over tenfold between directions, or where the tensors at 0 and 295 K lie very far apart. In PBEsol, VASP with BoltzTraP2 repeated 131 cells of up to 8 atoms within a median 2.5% for equal paths and 5% for equal times, though a tenth were over about 20% off, and the worst 73%. The finer settings moved the mean transverse magnetoresistance at 100 T nm by a median 0.3% of itself and up to 20%, where it's over 0.001%. HSE06's k-mesh is twice as coarse as the others', and neither it nor the phonons' meshes were tested.", "lab_check": "Our Hall coefficients missed their lab check, which was fixed beforehand for equal paths. In 15 nonmagnetic compounds at room temperature, two of them silicides and none an aluminide, the main method's differed from the measured ones by a median 59%, with one sign wrong, and 5 of 14 elements' signs were wrong too. For equal times the compounds' differed by 57%, with no sign wrong. With the phonons' own scattering they differed by 39%, with no sign wrong, in the 14 that gave a value. Most of the measurements are of films or were read off figures, and three doubtful ones were left out. Other studies of three of our worst misses, which we looked for only afterwards, differ from those used by up to tenfold and lie nearer to ours, so these figures may overstate our errors up to twofold.", "series": ["Crystals in Pnma with 4 Ge, 4 Pt and 4 X in the primitive cell: Hall coefficients", "Crystals in Pnma with 4 Ge, 4 Lu and 4 X in the primitive cell: Hall coefficients", "Crystals in Pnma with 4 Lu, 4 Pt and 4 X in the primitive cell: Hall coefficients"], "doubts": ["Some of these results are doubtful; see the notes after them."], "with_the_phonons'_scattering": "Its phonons weren't calculated, so its stability is unchecked too.", "Hall_coefficient_at_295_K_for_assumed_scattering_1e-10_m3_C": {"r²SCAN": {"equal_mean_free_paths": {"field along a": 3.27, "field along b": 1.07, "field along c": 2.21, "mean": 2.18}, "equal_relaxation_times": {"field along a": 7.23, "field along b": 1.5, "field along c": 3.46, "mean": 4.06}}, "PBEsol": {"equal_mean_free_paths": {"field along a": 3.42, "field along b": 0.259, "field along c": 1.79, "mean": 1.82}, "equal_relaxation_times": {"field along a": 7.01, "field along b": 0.992, "field along c": 3.19, "mean": 3.73}}, "LAK": {"equal_mean_free_paths": {"field along a": 3.24, "field along b": 1.5, "field along c": 2.23, "mean": 2.32}, "equal_relaxation_times": {"field along a": 7.32, "field along b": 1.74, "field along c": 3.45, "mean": 4.17}}, "HSE06": {"equal_mean_free_paths": {"field along a": 3.25, "field along b": 1.7, "field along c": 2.15, "mean": 2.36}, "equal_relaxation_times": {"field along a": 7.22, "field along b": 1.73, "field along c": 3.27, "mean": 4.08}}, "r²SCAN with spin–orbit coupling": {"equal_mean_free_paths": {"field along a": 3.32, "field along b": 1.66, "field along c": 2.25, "mean": 2.41}, "equal_relaxation_times": {"field along a": 6.95, "field along b": 1.31, "field along c": 3.39, "mean": 3.88}}}, "its_mean_for_equal_paths": {"sign": "All 5 methods with a value have it positive, though they share that assumption.", "range_across_methods_1e-10_m3_C": 0.59, "as_percent_of_their_mean_size": 27.0}, "from_that_mean": {"r²SCAN": {"sign": "as of holes", "Hall_density_1e22_per_cm3": 2.86, "Hall_density_per_atom": 0.528, "Hall_mobility_for_each_nm_of_path_cm2_V_s": 1.25}, "PBEsol": {"sign": "as of holes", "Hall_density_1e22_per_cm3": 3.42, "Hall_density_per_atom": 0.633, "Hall_mobility_for_each_nm_of_path_cm2_V_s": 1.06}, "LAK": {"sign": "as of holes", "Hall_density_1e22_per_cm3": 2.69, "Hall_density_per_atom": 0.497, "Hall_mobility_for_each_nm_of_path_cm2_V_s": 1.32}, "HSE06": {"sign": "as of holes", "Hall_density_1e22_per_cm3": 2.64, "Hall_density_per_atom": 0.488, "Hall_mobility_for_each_nm_of_path_cm2_V_s": 1.35}, "r²SCAN with spin–orbit coupling": {"sign": "as of holes", "Hall_density_1e22_per_cm3": 2.59, "Hall_density_per_atom": 0.479, "Hall_mobility_for_each_nm_of_path_cm2_V_s": 1.3}}, "by_band_in_r²SCAN_for_equal_paths": {"about": "The bands near the Fermi level, upwards in energy, but for those with next to no part. Two that a screw axis sticks together on a face of the zone count as one.", "bands": [{"percent_of_the_conductivity": 10.4, "part_of_the_mean_Hall_coefficient_1e-10_m3_C": 1.84}, {"percent_of_the_conductivity": 45.3, "part_of_the_mean_Hall_coefficient_1e-10_m3_C": 0.944}, {"percent_of_the_conductivity": 44.4, "part_of_the_mean_Hall_coefficient_1e-10_m3_C": -0.6}]}, "magnetoresistance": {"about": "The rise of the resistivity in a field, in % and to no finer than 0.001, for equal paths. It depends only on the field times the path. A mean is over fields and currents along x, y and z. These values have no lab check.", "transverse_mean": {"r²SCAN": {"100 T nm": 2.2, "1000 T nm": 47.0}, "PBEsol": {"100 T nm": 2.2, "1000 T nm": 48.0}, "LAK": {"100 T nm": 2.2, "1000 T nm": 46.0}, "HSE06": {"100 T nm": 2.2, "1000 T nm": 46.0}, "r²SCAN with spin–orbit coupling": {"100 T nm": 3.1, "1000 T nm": 74.0}}, "longitudinal_mean": {"r²SCAN": {"100 T nm": 1.3, "1000 T nm": 24.0}, "PBEsol": {"100 T nm": 1.3, "1000 T nm": 24.0}, "LAK": {"100 T nm": 1.4, "1000 T nm": 24.0}, "HSE06": {"100 T nm": 1.3, "1000 T nm": 24.0}, "r²SCAN with spin–orbit coupling": {"100 T nm": 1.2, "1000 T nm": 19.0}}, "in_r²SCAN_at_100_T_nm": {"field along x": {"current along x": 1.4, "current along y": 0.4, "current along z": 3.7}, "field along y": {"current along x": 1.7, "current along y": 0.22, "current along z": 3.3}, "field along z": {"current along x": 3.3, "current along y": 0.77, "current along z": 2.4}}}, "Fermi_surface": {"r²SCAN": {"rho_lambda_1e-16_ohm_m2": {"along a": 20.8, "along b": 11.6, "along c": 26.0, "mean": 17.4}, "mean_speed_1e5_m_s": 6.43, "ballistic_conductance_1e15_S_m2": {"(001)": 0.327, "(100)": 0.391, "(010)": 0.559, "(110)": 0.509, "(101)": 0.367, "(011)": 0.515, "(111)": 0.482}}, "PBEsol": {"rho_lambda_1e-16_ohm_m2": {"along a": 19.8, "along b": 11.9, "along c": 24.8, "mean": 17.2}, "mean_speed_1e5_m_s": 5.92, "ballistic_conductance_1e15_S_m2": {"(001)": 0.338, "(100)": 0.405, "(010)": 0.552, "(110)": 0.507, "(101)": 0.382, "(011)": 0.513, "(111)": 0.483}}, "LAK": {"rho_lambda_1e-16_ohm_m2": {"along a": 21.1, "along b": 11.6, "along c": 26.8, "mean": 17.5}, "mean_speed_1e5_m_s": 6.6, "ballistic_conductance_1e15_S_m2": {"(001)": 0.32, "(100)": 0.387, "(010)": 0.559, "(110)": 0.508, "(101)": 0.363, "(011)": 0.514, "(111)": 0.48}}, "HSE06": {"rho_lambda_1e-16_ohm_m2": {"along a": 20.7, "along b": 11.7, "along c": 26.9, "mean": 17.6}, "mean_speed_1e5_m_s": 7.45, "ballistic_conductance_1e15_S_m2": {"(001)": 0.319, "(100)": 0.39, "(010)": 0.554, "(110)": 0.506, "(101)": 0.365, "(011)": 0.51, "(111)": 0.478}}, "r²SCAN with spin–orbit coupling": {"rho_lambda_1e-16_ohm_m2": {"along a": 24.3, "along b": 11.5, "along c": 29.1, "mean": 18.5}, "mean_speed_1e5_m_s": 5.96, "ballistic_conductance_1e15_S_m2": {"(001)": 0.297, "(100)": 0.341, "(010)": 0.55, "(110)": 0.493, "(101)": 0.329, "(011)": 0.5, "(111)": 0.465}}}, "at_0_K": {"Hall_coefficient_1e-10_m3_C": {"r²SCAN": {"equal_mean_free_paths": {"field along a": 3.19, "field along b": 1.38, "field along c": 2.44, "mean": 2.34}, "equal_relaxation_times": {"field along a": 7.21, "field along b": 1.49, "field along c": 3.53, "mean": 4.08}}}, "largest_change_of_a_component_with_finer_meshes_and_sheets_in_r²SCAN": {"equal_mean_free_paths": {"1e-10_m3_C": 0.012, "percent_of_the_largest_component": 0.4}, "equal_relaxation_times": {"1e-10_m3_C": 0.013, "percent_of_the_largest_component": 0.2}}}, "copper_calculated_likewise": {"Hall_coefficient_at_295_K_1e-10_m3_C": {"with_the_phonons'_scattering": {"r²SCAN": -0.399, "PBEsol": -0.389, "RPBE": -0.477}, "equal_mean_free_paths": {"r²SCAN": -0.357, "PBEsol": -0.358, "LAK": -0.35, "HSE06": -0.375}, "equal_relaxation_times": {"r²SCAN": -0.452, "PBEsol": -0.453, "LAK": -0.444, "HSE06": -0.472}}, "transverse_magnetoresistance_at_100_T_nm_percent": {"r²SCAN": 0.027, "PBEsol": 0.027, "LAK": 0.027, "HSE06": 0.028}}, "structure_in_r²SCAN": {"conventional_cell": {"lengths_A": [6.8622, 4.2965, 7.5275], "angles_deg": [90.0, 90.0, 90.0]}, "primitive_vectors_A": [[6.8622, 0.0, 0.0], [0.0, 4.2965, 0.0], [0.0, 0.0, 7.5275]], "fractional_sites": [["Lu", 0.0025, 0.25, 0.2035], ["Lu", 0.4975, 0.75, 0.7035], ["Lu", 0.9975, 0.75, 0.7965], ["Lu", 0.5025, 0.25, 0.2965], ["Pt", 0.2947, 0.25, 0.9166], ["Pt", 0.2053, 0.75, 0.4166], ["Pt", 0.7053, 0.75, 0.0834], ["Pt", 0.7947, 0.25, 0.5834], ["Ge", 0.1911, 0.25, 0.5908], ["Ge", 0.3089, 0.75, 0.0908], ["Ge", 0.8089, 0.75, 0.4092], ["Ge", 0.6911, 0.25, 0.9092]]}, "notes_on_the_results": {"doubts": ["In HSE06 the program warned of a possible lower state, with a gap or unpaired spins, though true metals can get that warning too. None was searched for.", "In r²SCAN its ρλ differs 2.2-fold between directions, so a polycrystal's Hall coefficient can lie far from this mean."]}, "run_times": ["r²SCAN relaxation of the crystal, with a search for lower electronic states, in our DFT code (12 atoms): 494 s on 32 vCPUs (Intel Xeon).", "r²SCAN Fermi sheets at 295 K, with their orbits in a magnetic field, in our DFT code, in which at least one calculation stopped for want of memory: 767 s on 16 vCPUs (Intel Xeon).", "r²SCAN Fermi sheets at 295 K, with their orbits in a magnetic field, in our DFT code (12 atoms): 91 s on 16 vCPUs (Intel Xeon).", "r²SCAN Fermi sheets at 0 K, with their orbits in a magnetic field, in our DFT code, 2 runs (12 atoms): 83 to 113 s each on 16 vCPUs (AMD EPYC, Intel Xeon).", "PBEsol Fermi sheets at 295 K, with their orbits in a magnetic field, in our DFT code, in which at least one calculation stopped for want of memory: 333 s on 16 vCPUs (Intel Xeon).", "PBEsol Fermi sheets at 295 K, with their orbits in a magnetic field, in our DFT code (12 atoms): 60 s on 16 vCPUs (Intel Xeon).", "LAK Fermi sheets at 295 K, with their orbits in a magnetic field, in our DFT code, in which at least one calculation stopped for want of memory: 197 s on 16 vCPUs (Intel Xeon).", "LAK Fermi sheets at 295 K, with their orbits in a magnetic field, in our DFT code (12 atoms): 86 s on 16 vCPUs (Intel Xeon).", "HSE06 Fermi sheets at 295 K, with their orbits in a magnetic field, in our DFT code (12 atoms): 352 s on 16 vCPUs (AMD EPYC).", "r²SCAN with spin–orbit coupling Fermi sheets at 295 K, with their orbits in a magnetic field, in our DFT code, in which at least one calculation stopped for want of memory: 501 s on 16 vCPUs (Intel Xeon).", "r²SCAN with spin–orbit coupling Fermi sheets at 295 K, with their orbits in a magnetic field, in our DFT code (12 atoms): 146 s on 16 vCPUs (AMD EPYC).", "r²SCAN Fermi sheets at 295 K, for the sum over their triangles, in our DFT code (12 atoms): 91 s on 16 vCPUs (Intel Xeon).", "PBEsol Fermi sheets at 295 K, for the sum over their triangles, in our DFT code (12 atoms): 57 s on 16 vCPUs (Intel Xeon).", "LAK Fermi sheets at 295 K, for the sum over their triangles, in our DFT code (12 atoms): 50 s on 16 vCPUs (AMD EPYC).", "r²SCAN with spin–orbit coupling Fermi sheets at 295 K, for the sum over their triangles, in our DFT code (12 atoms): 171 s on 16 vCPUs (AMD EPYC)."]}